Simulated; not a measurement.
{"formula": "RbTbZnTe3", "space_group": "Cmcm", "property": "lattice thermal conductivity", "of": {"temperature_K": 600}, "method": {"name": "the phonons' Boltzmann equation with three-phonon, four-phonon and isotope scattering, and wave-like tunnelling between branches, on forces from r²SCAN+rVV10", "program": "Our DFT code, phono3py 4.13 and FourPhonon 1.3, with our own scripts for the force constants", "known_error": "In our tests near 300 K, some in PBEsol, crystals that were too anharmonic for this method or had imaginary modes came out at 0.3 to 4 times the measured value."}, "notes": ["The crystal is taken as perfectly ordered, and any mixing of its elements on one kind of site, as in a solid solution, would usually lower the conductivity, and greatly if their masses differ widely.", "An element's sites are numbered in the order in which the structure lists them.", "Wavevectors q are in the reciprocal axes of the conventional cell. After ≡ comes the shortest equivalent one.", "Our tests of these vibrations against measurement had no crystal with a partly filled 4f shell in the core.", "The values leave out spin–orbit coupling.", "The remaining notes are on the crystal's structure and ground state.", "Tb is calculated as trivalent, with its 4f electrons held in the core, so their moment and levels are left out. Its PAW file is pslibrary's, regenerated with an added f projector that was set by agreement with VASP.", "The gap in r²SCAN+rVV10 is typically 20 to 30% too narrow, by our tests.", "With spin–orbit coupling a gap in r²SCAN+rVV10 is usually too narrow, so it needn't be nearer the real one than the gap without.", "The ground state's values with spin–orbit coupling are our DFT code's without it, plus the changes that VASP finds in r²SCAN, since our DFT code can't add it with our PAW files that hold 4f electrons in the core."], "caution": "Some of these results are doubtful; see the notes after them.", "values": {"conductivity_W_per_m_K": null}, "structure": {"cell": {"a": 4.382, "b": 15.953, "c": 11.621}, "sites": [["Rb", "4c", 0, 0.2527, 0.25], ["Tb", "4a", 0, 0, 0], ["Zn", "4c", 0, 0.5388, 0.25], ["Te", "4c", 0, 0.9356, 0.25], ["Te", "8f", 0, 0.3711, 0.56]], "relaxed_in": "r²SCAN+rVV10", "starting_structure": "a calculated one from the Open Quantum Materials Database"}, "ground_state": {"method": "r²SCAN+rVV10", "program": "our DFT code", "energy_above_hull_meV_per_atom": 0, "magnetic_order_without_4f_moments": "none"}, "notes_on_the_results": {"notes": ["The conductivity isn't settled, since in displacements as large as thermal motion's at 600 K the cubic forces are 31.0% of the harmonic ones, and we trust force constants of the lattice at rest only up to 30%. Its phonons' widths are on average 5.7% of their frequencies. The fitted force constants give no imaginary phonon.", "The solution itself came to 0.57 W/(m K), as a mean over directions. That and the figures below may be far off, and count as no values. In our tests, crystals that were too anharmonic mostly came out at 0.4 to 0.9 times their measured conductivities, but CuI at 4 times. The force constants were fitted to the forces in 118 randomly displaced supercells, with Born charges found by perturbation theory in our DFT code with r²SCAN.", "By direction, the solution came to 0.94 W/(m K) along a, 0.24 along b and 0.54 along c.", "The heat capacity is 1.22 MJ/(m³ K). In displacements as large as classical thermal motion's, the cubic forces are 31% of the harmonic ones. The strongest bonds set that figure, which says little of a loosely held atom. Over all the modes, most of which carry little heat, the phonons' widths are on average 5.7% of their frequencies. Four-phonon collisions make 22% of the scattering of those that carry the heat.", "Half of the heat is carried by phonons below 33 cm⁻¹, and nine tenths below 83, in a spectrum that reaches 195. Half is carried by free paths of over 6.6 nm, in modes that hold 2.3% of the heat capacity. Half is carried by phonons that are faster than 1.4 km/s, and half by those that live longer than 4.5 ps. These medians follow whichever modes still carry the heat, so more scattering can raise them. Those figures are of the mean over directions. In the worst one, half of the heat is carried by modes that hold 0.34% of the heat capacity, and the carriers' velocities have a median component that way of 0.83 km/s, and their lifetimes a median of 7.3 ps. In the best, those are 1.5%, 1.3 km/s and 4.8 ps.", "By frequency, in steps of 20 cm⁻¹ from zero, the shares of the heat are 26, 39, 16, 8, 4 and 2%, with 5% above 120. By branch, counted from the lowest at each wavevector, the first 6 carry 18, 20, 17, 10, 9 and 2%, and the other 30 together 24%.", "These are the 8 modes with the largest shares of the heat on this mesh of 750 wavevectors, each with its number of equivalent wavevectors, its frequency, speed and lifetime, and their joint share: branch 3 at q = (1/15, 0, 0), ×2, 16 cm⁻¹, 3.1 km/s, 36 ps, 4.1%; branch 3 at q = (0, 1/5, 0), ×2, 9 cm⁻¹, 2.1 km/s, 38 ps, 1.5%; branch 3 at q = (1/15, 1/5, 0), ×4, 19 cm⁻¹, 2.9 km/s, 8.8 ps, 1.4%; branch 2 at q = (1/15, 0, 1/5), ×4, 16 cm⁻¹, 1.9 km/s, 17 ps, 1.3%; branch 2 at q = (1/15, 1/5, 0), ×4, 10 cm⁻¹, 1.4 km/s, 34 ps, 1.3%; branch 2 at q = (1/15, 0, 0), ×2, 9 cm⁻¹, 1.8 km/s, 33 ps, 1.2%; branch 2 at q = (1/15, 1/5, 1/5), ×8, 17 cm⁻¹, 1.8 km/s, 11 ps, 1.2%; branch 4 at q = (2/15, 1/5, 1/5), ×8, 36 cm⁻¹, 2.5 km/s, 6.4 ps, 1.2%. The modes nearest Γ also stand for the longer waves that the mesh misses, so their shares, and those of the lowest frequencies, depend on the mesh. The four-phonon rates are sampled at random, so the lifetime and share of a mode that is scattered mostly that way can be far off.", "It would be 25% higher without four-phonon scattering, the same with one isotope of each element, and 1% lower by relaxation times, which treat every collision as resisting the flow. Tunnelling between modes gives 21% of it, or 0.12 W/(m K), which is left out of the shares of the heat above. Our own correction for the longest sound waves, which phono3py's mesh samples poorly, gives 7% of the conductivity. In grains of 100 nm, whose walls scatter every phonon, it is 0.52 W/(m K), or 91% as much. That includes 0.12 W/(m K) of tunnelling, which was calculated again with the walls' scattering added to the modes' widths. Of the heat in those grains, tunnelling aside, half is carried below 36 cm⁻¹ and nine tenths below 86, and the lowest three branches carry 51%. With tunnelling, the conductivity within such a grain is 0.84 W/(m K) along a, 0.21 along b and 0.50 along c. Tunnelling isn't calculated again for the mean values without four-phonon scattering and with one isotope of each element, but is held at 0.12 W/(m K).", "By the fitted force constants, the lowest optical mode at Γ is 26 cm⁻¹, with 44% of its kinetic energy on Te (33% on Te2 and 11% on Te1), 32% on Tb and 23% on Rb; and the lowest mode of the waves that double the cell, at the zone-boundary point q = (1, 0, 0) ≡ (0, 1, 0), is 10 cm⁻¹, moving the atoms mostly along c, with 53% of its kinetic energy on Te (34% on Te2 and 19% on Te1), 28% on Tb and 12% on Rb. Under 40 cm⁻¹ the fit can be off by tens of cm⁻¹, and can hide a weak instability. A mode can be low because its atoms are heavy, so these shares needn't show which atom is held most loosely.", "At 600 K its phonons are strongly damped. Heat then also shifts their frequencies, which is left out, and can change the value by a third or more. The 4f levels of Tb, which scatter phonons and hold heat in a real crystal, are left out.", "A separate calculation of its harmonic spectrum, by frozen waves, found no imaginary mode at its own wavevectors.", "The remaining notes are on the crystal's structure and ground state.", "The ground state's band edges weren't searched for again with spin–orbit coupling, so its gap with that may be too wide."]}, "run_times": {"this_property": ["Drawing of randomly displaced supercells: 1 s on 4 vCPUs (AMD EPYC).", "Our DFT code, r²SCAN+rVV10 single point, 122 runs: from 12 s (36 atoms, 2×2×2 k-mesh) to 75 s (60 atoms, 12 k-points) on 16 vCPUs, summing to 51 min.", "Our DFT code, r²SCAN DFPT permittivity and Born charges with their ground state (12 atoms, 48 k-points, 768-point k-mesh for the field's response in a reduced basis): 8.2 min on 16 vCPUs (AMD EPYC).", "phono3py and FourPhonon, phonon Boltzmann transport with three-phonon scattering and randomly sampled four-phonon processes, after a fit of force constants to given forces (12 atoms, 750 three-phonon q-points): 6.0 min on 16 vCPUs (Intel Xeon).", "Together these used 17 vCPU-hours."]}}